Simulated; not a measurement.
{"series": "H2* → 2 H* on IrSi(011)", "what_changes": "the layer that covers the face", "about": "These values are gathered from the members' own records, and the series may have further members that aren't given here. A pair of members is compared in the methods that have both. The methods disagree on it if two put it in opposite orders, each by more than any stated margin, and it's otherwise too close to tell if one is within that margin. Signs are counted likewise. A percentage is null where the mean size is within the margin. Agreement between methods doesn't show that they're right.", "quantities": [{"quantity": "the top above the free molecule, in eV", "methods_and_checks": ["Plane-wave PAW DFT. rev-vdW-DF2 made the structures and vibrations, from starts that learned potentials proposed, and r²SCAN+rVV10, optB88-vdW and RPBE are single points on those structures. optB88-vdW is close kin to rev-vdW-DF2, so their agreement shows little. RPBE has no dispersion, so it binds large fragments too weakly, to the slab and to each other. A star marks what is adsorbed. Energies are electronic, with no zero-point energy unless they say so. PET-MAD ran with D3 dispersion. A covered cell keeps its whole layer, and no barrier to getting through that is counted. Against 15 barriers of small molecules on Ru, Rh, Ir and NiAl, derived from measurements (three are those of functionals that match molecular beams, one of them RPBE), the mean absolute error was 0.41 eV (46% of the mean size) in rev-vdW-DF2, 0.50 (55%) in r²SCAN+rVV10, 0.35 (39%) in optB88-vdW and 0.16 (18%) in RPBE. On average rev-vdW-DF2 put the 7 from the gas 0.56 eV (77%) too low, the 5 splittings on the surface 0.29 eV (31%) too low and the 3 recombinations 0.28 eV (22%) too high. In rev-vdW-DF2, 29 differences between them of over 0.2 eV (0.87 on average) were 58% off, and 86% had the right sign. So rev-vdW-DF2 missed our pass mark (0.2 eV and 25%, with differences under 50% off and 85% right in sign). RPBE met it. Trends between faces are barely tested. No measured case had a halogen, a precursor or a large ligand, or was on Mo or a silicide. That check is of clean faces. Among spectators only two values were checked, water's binding among O on Ru and CO's barrier to burning among O on Rh (with 0.44 of a layer, against the measured 0.5), and the mean absolute error was 0.18 eV (20% of the mean size) in rev-vdW-DF2, 0.33 (37%) in r²SCAN+rVV10, 0.18 (21%) in optB88-vdW and 0.27 (30%) in RPBE. These are too few for a pass."], "members": [{"member": "none", "note": "The saddle's mode hardly changes the reacting H–H distance, so it's mainly another motion, such as a turn, a slide or an approach to the slab.", "rev-vdW-DF2": 0.36, "r²SCAN+rVV10": 0.33, "optB88-vdW": 0.36, "RPBE": 0.55}, {"member": "Si*, 12 in the cell, or 7.6 a nm²", "note": "Its own record lists doubts.", "rev-vdW-DF2": 0.24, "r²SCAN+rVV10": 0.17, "optB88-vdW": 0.3, "RPBE": 0.49}, {"member": "Cl*, 14 in the cell, or 8.9 a nm²", "rev-vdW-DF2": -0.06, "r²SCAN+rVV10": -0.27, "optB88-vdW": 0.14, "RPBE": 0.29}, {"member": "H*, 20 in the cell, or 12.7 a nm²", "note": "The reactants are still whole on both sides of this saddle, so it only changes how they're bound.", "rev-vdW-DF2": 0.1, "r²SCAN+rVV10": 0.03, "optB88-vdW": 0.11, "RPBE": 0.33}, {"member": "Si*, 24 in the cell, or 15.3 a nm²", "note": "Its own record lists doubts.", "rev-vdW-DF2": 0.54, "r²SCAN+rVV10": 0.54, "optB88-vdW": 0.5, "RPBE": 0.69}], "agreement": {"margin": 0.05, "all methods but RPBE": {"on_each_member's_sign": {"agree": 3, "disagree": 1, "too_close_to_tell": 1}, "on_each_pair's_order": {"agree": 9, "disagree": 0, "too_close_to_tell": 1}}, "all methods": {"on_each_member's_sign": {"agree": 3, "disagree": 1, "too_close_to_tell": 1}, "on_each_pair's_order": {"agree": 9, "disagree": 0, "too_close_to_tell": 1}}, "r²SCAN+rVV10 against rev-vdW-DF2": {"on_each_member's_sign": {"agree": 4, "disagree": 0, "too_close_to_tell": 1}, "on_each_pair's_order": {"agree": 10, "disagree": 0}, "mean_difference": -0.076, "mean_absolute_difference_as_percent_of_the_mean_size": 29.2, "mean_absolute_difference_in_changes_between_members_as_percent_of_their_mean_size": 31.5}, "optB88-vdW against rev-vdW-DF2": {"on_each_member's_sign": {"agree": 4, "disagree": 1}, "on_each_pair's_order": {"agree": 9, "disagree": 0, "too_close_to_tell": 1}, "mean_difference": 0.046, "mean_absolute_difference_as_percent_of_the_mean_size": 23.8, "mean_absolute_difference_in_changes_between_members_as_percent_of_their_mean_size": 37.0}, "RPBE against rev-vdW-DF2": {"on_each_member's_sign": {"agree": 4, "disagree": 1}, "on_each_pair's_order": {"agree": 9, "disagree": 0, "too_close_to_tell": 1}, "mean_difference": 0.234, "mean_absolute_difference_as_percent_of_the_mean_size": 90.0, "mean_absolute_difference_in_changes_between_members_as_percent_of_their_mean_size": 31.5}}}]}